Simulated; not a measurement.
{"formula": "Ba2LaNbO6", "space_group": "C2/m", "property": "point defect", "of": {"defect": "La on Ba's site"}, "method": {"name": "r²SCAN supercell at one k-point, searched from several starting structures in PBEsol, relaxed in VASP, given its energies by single points in our DFT code, corrected for its size, and set against HSE06's band edges", "program": "VASP 6.6.1 for the supercells' structures, with our DFT code for their energies, our DFT code for the band edges and the permittivity, and pydefect 0.10.1 for the correction", "known_error": "This sort of defect wasn't checked systematically, but donors' levels deeper than 0.1 eV were 0.4 eV from measured ones on average, and anion vacancies' 0.6 eV; formation energies were 0.5 eV off for Schottky and Frenkel pairs, nearly all in halides, and a like calculation of neutral oxygen vacancies was 0.8 eV off. All those tests but the oxygen vacancies' had VASP's energies for the supercells, and not our DFT code's. The cells weren't relaxed again in our DFT code, which would usually change the energies only slightly. A capture's relaxation and emission peak are more sensitive to that."}, "notes": ["Charges from +1 to −1 were calculated, in a supercell of 60 atoms whose images lie 10.5 Å apart. There, at one mean-value k-point, away from Γ, VASP relaxed ten defect structures with PBEsol, and then, with r²SCAN, the best at each charge that the defect held. A relaxation stops, often at its first step in the second functional, once it is predicted to gain under 4 meV more in the first or 8 meV in the second, and that gain is counted. One that runs out of steps may have up to 50 meV left. The size correction (after Kumagai and Oba) uses a static permittivity of 35 to 61 by axis.", "Only the nearest neighbours are listed, so longer bonds may be left out. In such a compound of Nb, HSE06's gap may be too wide as well as too narrow, and the levels' depths err with it. The edges' error also passes into the formation energies of charged states, and of those with a shallow or localised carrier.", "The remaining notes are on the crystal's structure and ground state.", "In a wide-gap oxide of Ti, V, Nb, Ta, Mo or W, the gap in r²SCAN is typically 0 to 15% below the measured edge of absorption, by our tests."], "caution": "Some of these results are doubtful; see the notes after them.", "structure": {"cell": {"a": 10.529, "b": 6.092, "c": 6.171, "beta": 125.13}, "sites": [["Ba", "4i", 0.2478, 0, 0.7407], ["La", "2a", 0, 0, 0], ["Nb", "2d", 0, 0.5, 0.5], ["O", "4i", 0.2738, 0, 0.2012], ["O", "8j", 0.0402, 0.2687, 0.3152]], "relaxed_in": "r²SCAN", "starting_structure": "a measured one from the Crystallography Open Database"}, "values": {"host_band_gap_eV": 4.58, "stable_charges": [1, 0], "further_charges_may_be_stable": true, "transition_levels": [{"charges": "+1/0", "above_valence_band_eV": 4.23, "below_conduction_band_eV": 0.35, "kind": "electron localised at the defect"}], "formation_energy_with_fermi_level_at_valence_band_top_eV": {"+1": -3.04, "0": 1.19}, "formation_energy_with_fermi_level_in_mid_gap_eV": -0.75, "growth_for_these_energies": {"favours_the_defect": "most", "chemical_potentials_from_elements_at_0_K_eV": {"La": -2.58, "Ba": -1.55}, "in_equilibrium_with": ["solid La₂O₃ from the Materials Project", "solid BaNbO₃ from the Materials Project"]}, "opposite_growth": {"chemical_potentials_from_elements_at_0_K_eV": {"La": -7.59, "Ba": -4.45}, "in_equilibrium_with": ["O₂ gas at 1000 K and 1 bar", "solid Ba₆Nb₂O₁₁ (structure by analogy)"], "adds_to_formation_energy_eV": 2.1}, "unpaired_electrons": {"+1": 0, "0": 1}, "capture_of_a_carrier": {"charge_before": 0, "captures": "hole", "zero_phonon_line_eV": 4.23, "relaxation_energy_eV": 0.86, "mean_phonon_energy_meV": 75, "huang_rhys_factor": 11.4, "classical_barrier_to_nonradiative_capture_eV": 3.32, "emission_peak_if_radiative_eV": 3.37, "emission_width_at_300_K_eV": 0.63}}, "ground_state": {"method": "r²SCAN", "program": "our DFT code", "energy_above_hull_meV_per_atom": 0, "magnetic_order": "none"}, "notes_on_the_results": {"notes": ["Aligned by the mean electrostatic potential, HSE06's valence-band top lies 0.72 eV below r²SCAN's, and its conduction-band bottom 0.29 eV above r²SCAN's, whose gap is 3.58 eV with the supercell's settings. Unless it is said below, a deep level stays put while those edges move, so its depth changes by that edge's shift.", "The formation energies and levels are from single points in our DFT code with r²SCAN, at the same k-point, on the structures that VASP relaxed: the perfect cell's and the defect's at charges of +1 and 0, and also as the trapped electron distorts it. The elements' energies are our DFT code's too, as the chemical potentials are. The structures, the spins, the orbitals that decide which states count and the relaxation that follows a capture are VASP's. So are r²SCAN's own gap and band edges above, and the energy by which the perfect crystal traps a carrier, which therefore compares only roughly with the energies here.", "At the level (+1/0) the electron is localised on a single Nb (one with 6 O neighbours). Its energy is taken from the orbital that it fills, in the distorted cell with that orbital empty, since r²SCAN would spread it out, and moves with the conduction-band bottom from r²SCAN to HSE06. It isn't known whether the defect can turn negative, since no starting structure put a second electron into the first one's distortion.", "At a charge of +1, it has 9 O at 2.44 to 3.42 Å, where Ba had 9 O at 2.69 to 3.28 Å. At a charge of 0 the defect has the localised electron. 76% of its orbital is on one Nb. The Nb's 6 bonds to O, of 1.99 to 2.07 Å, lengthen by between 0.01 and 0.11 Å.", "At a charge of 0 the defect can capture a hole from the valence-band top, which frees 4.23 eV. The atoms then move, by 2.4 amu^½ Å in mass-weighted distance, and give 0.86 eV to phonons, so the emission peaks at 3.37 eV. Of that relaxation, 0.36 eV is the correction for the cell's size, mostly for the ions' polarisation beyond it. The motion and its forces are only those within the cell. By the forces that set off that motion, the phonons' mean energy is 75 meV, and so the Huang–Rhys factor is 11. That makes the band 0.60 eV wide at half its height in the cold, and 0.63 eV at 300 K. The two states' parabolas cross 3.3 eV up, which is the classical barrier to capture without light. Any error in HSE06's gap passes into these energies. Stiff modes rule the phonons' mean energy, so the Huang–Rhys factor is a lower bound. The hole is taken from its band's edge, though by this method it first traps itself in this crystal, by 0.68 eV, which would lower the zero-phonon line by as much. In our tests in GaN, this method's emission peaks were 0.15 to 0.9 eV too low.", "Where La has a partly filled d or f shell, its levels are less sure, since r²SCAN misplaces such a shell. At a charge of −1 the extra electrons spread widely from each of the search's usual starting structures that settled in PBEsol, whose conduction band lies too low. A DX centre isn't ruled out.", "By this method an electron also traps itself in the perfect crystal, by 0.20 eV, so no more than the rest of its depth binds it to the defect.", "O₂ is taken as no richer than at 1000 K and 1 bar, and all else is at 0 K. With the Fermi level less than 3.04 eV above the valence-band top its energy is below zero, so it would form until it had pushed the Fermi level back."]}, "run_times": {"this_property": ["Our DFT code, r²SCAN single point (10 atoms, 60 k-points): 10 s on 4 vCPUs (Intel Xeon).", "Our DFT code, HSE06 single point with band energies (10 atoms, 3×3×3 k-mesh, bands at 6 k-points): 24 s on 16 vCPUs (AMD EPYC).", "Our DFT code, r²SCAN single point with band energies (10 atoms, 5×5×5 k-mesh, bands at 4 k-points): 19 s on 4 vCPUs (Intel Xeon).", "Our DFT code, r²SCAN DFPT Γ-point phonons, permittivity and Born charges with their ground state (10 atoms, 60 k-points, further k-points of its own for the field's response): 18 s on 16 vCPUs (AMD EPYC).", "pydefect, finite-size charge corrections, 18 runs: 2 to 3 s each on 4 vCPUs, summing to 42 s.", "Our DFT code, r²SCAN single point, 4 runs (60 atoms, 1 k-point): from 17 s to 52 s (spin-polarised) on 4 vCPUs (Intel Xeon), summing to 2.1 min.", "Our DFT code, r²SCAN single point with band energies (10 atoms, 5×5×5 k-mesh, bands at 16 k-points): 14 s on 4 vCPUs (Intel Xeon).", "Its runs, timed or not, include those on the perfect crystal, and any on an element, but not those behind its hull of competing phases."]}}